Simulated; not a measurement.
{"formula": "Tl2PaSn2S6", "space_group": "C2/m", "property": "plasma frequency and Fermi velocity", "method": {"name": "r²SCAN+rVV10", "program": "The DFT code and BoltzTraP2 26.3.1", "known_error": "In our tests on 28 metals, its plasma frequencies missed the measured ones by 13% in the median and were mostly too high, most of all in the magnets Fe and FeSn, at 1.7 and 2.6 times the measured."}, "notes": ["BoltzTraP2 interpolated the bands from 504 irreducible k-points. The sums over the Fermi surface are at 300 K, without spin–orbit coupling. The plasma frequency is Drude's, unscreened. All electrons are taken to have one mean free path λ, which isn't calculated. Correlations that make electrons heavier are left out.", "In reality an actinide's 5f bands are much changed by spin–orbit coupling and by correlation, which are left out, so these figures are only a rough guide wherever those bands reach the Fermi level.", "The remaining notes are on the crystal's structure and ground state.", "Few compounds of Pa have been made, so a missing competing phase is likelier than usual."], "structure": {"cell": {"a": 6.996, "b": 11.984, "c": 7.711, "beta": 107.8}, "sites": [["Tl", "4g", 0, 0.1707, 0], ["Pa", "2c", 0, 0, 0.5], ["Sn", "4h", 0, 0.3324, 0.5], ["S", "4i", 0.2462, 0, 0.2975], ["S", "8j", 0.2259, 0.1607, 0.6969]], "relaxed_in": "r²SCAN+rVV10", "starting_structure": "a calculated one from the Alexandria database"}, "values": {"plasma_frequency_eV": 1.79, "rms_fermi_velocity_1e5_m_per_s": 2.69, "resistivity_times_mean_free_path_1e-16_ohm_m2": 43.9, "lowest_plasma_frequency_eV": 0.77, "highest_plasma_frequency_eV": 2.36, "resistivity_times_mean_free_path_along_best_axis_1e-16_ohm_m2": 26.7, "resistivity_times_mean_free_path_along_worst_axis_1e-16_ohm_m2": 168}, "ground_state": {"method": "r²SCAN+rVV10", "program": "dft", "energy_above_hull_meV_per_atom": 51, "magnetic_order": "none"}, "notes_on_the_results": {"notes": ["The plasma frequency is 2.36 eV along b, 1.86 at 8° from a and 0.77 at 8° from the normal to the ab plane, with a root mean square of 1.79. On their own k-mesh, these sums have 0.47 states per eV and atom at the Fermi level.", "The resistivity times λ is 26.7 × 10⁻¹⁶ Ω m² along b, 40.2 at 7° from a and 168 at 7° from the normal to the ab plane, with a harmonic mean of 43.9.", "The remaining notes are on the crystal's structure and ground state.", "The ground state's Fermi level lies about 0.2 eV below a gap of about 0.9 eV, with 1 hole between them for every 11 atoms."]}, "run_times": {"this_property": ["r²SCAN+rVV10 single point with band energies, 5 runs (11 atoms, 180 k-points): from 13 s (bands at 198 k-points) to 34 s (bands at 320 k-points) on 16 vCPUs (Intel Xeon), summing to 1.8 min.", "BoltzTraP2, band interpolation and Boltzmann transport, 3 runs (11 atoms, 2 bands): from 3 s (77 irreducible k-points) to 4 s (504 irreducible k-points) on 4 vCPUs (Intel Xeon), summing to 11 s.", "Together these used 29 vCPU-minutes."]}}